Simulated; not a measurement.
{"formula": "Cs3AgTe2O8", "space_group": "P-3m1", "property": "refractive index and optical absorption", "method": {"name": "r²SCAN by independent particles, moved to HSE06's gap, without excitons, local fields, phonons or spin–orbit coupling", "program": "dft", "known_error": "In our tests on 54 crystals with direct gaps over 1.2 eV, it missed the refractive index measured below the gap by 3% on average, while Abbe numbers were about a quarter too high, and absorption near the edge was often only half the measured."}, "notes": ["If p, d or f levels of Te form a band edge, spin–orbit coupling mixes them, which can brighten a weak or forbidden transition, though not one that parity forbids, and can shrink the spread between polarisations.", "The onsets share the error of HSE06's gap. In our tests on 80 compounds of Cu or Ag, HSE06 missed the measured gap by 0.35 eV on average, and was usually too narrow.", "The remaining notes are on the crystal's structure and ground state.", "r²SCAN puts Cu's and Ag's filled d levels too high, so such a compound's gap is typically 0.8 to 1.5 eV too narrow, and can close."], "values": {"refractive_index_at_long_wavelengths": 1.8, "electronic_permittivity": 3.22, "refractive_index_at_589_nm": 1.84, "refractive_index_at_589_nm_by_polarisation": {"across c": 1.83, "along c": 1.85}, "birefringence_at_long_wavelengths": 0.022, "birefringence_at_589_nm": 0.021, "abbe_number": 23, "onset_of_direct_absorption_at_1_per_μm_eV": 3.66, "onset_above_band_gap_eV": 0.34, "onset_of_direct_absorption_at_10_per_μm_eV": 4.47, "direct_absorption_at_589_nm_per_μm": 0, "efficiency_of_an_ideal_solar_cell_0.5_μm_thick_by_direct_absorption_percent": 0.8}, "structure": {"cell": {"a": 6.376, "c": 8.307}, "sites": [["Cs", "1a", 0, 0, 0], ["Cs", "2d", "1/3", "2/3", 0.3331], ["Ag", "1b", 0, 0, 0.5], ["Te", "2d", "1/3", "2/3", 0.7685], ["O", "2d", "1/3", "2/3", 0.9867], ["O", "6i", 0.1783, 0.8217, 0.689]], "relaxed_in": "r²SCAN", "starting_structure": "a calculated one from the Alexandria database"}, "ground_state": {"method": "r²SCAN", "program": "dft", "energy_above_hull_meV_per_atom": 53, "magnetic_order": "none"}, "notes_on_the_results": {"notes": ["Every transition is moved up by 1.21 eV, which makes the least direct gap 3.36 eV, as in HSE06. The band gap in HSE06 is 3.32 eV, and without phonons nothing is absorbed between the two.", "The transition across r²SCAN's least direct gap, at Γ, is forbidden or nearly so: its Kane energy 2|p|²/m is under 0.01 eV. The first transition at that point whose mean Kane energy is 1 eV or more lies 1.15 eV higher.", "Direct absorption that is under 1 per μm, but can still matter in a thick piece, begins at the least direct gap of 3.36 eV.", "Some polarisation reaches 1 per μm at 3.63 eV, and at 3.73 eV all of them do, a spread of 0.10 eV. By axis, it is first reached at 3.63 eV across c and 3.73 eV along c.", "Up to 10 eV, the mean ε₂, smoothed by 0.1 eV, has peaks of 3.2 at 5.0 eV, 1.7 at 6.5 eV and 3.1 at 9.2 eV."]}, "run_times": {"this_property": ["HSE06 single point with band energies (14 atoms, 36 k-points, bands at 4 k-points): 45 s on 16 vCPUs (Intel Xeon).", "r²SCAN single point with independent-particle optics (14 atoms, 72 k-points, 119 bands, k·p interpolation between the k-points): 20 s on 4 vCPUs (AMD EPYC).", "r²SCAN single point with independent-particle optics (14 atoms, 72 k-points, 1 k-point for the optics, 24 empty bands): 14 s on 4 vCPUs (AMD EPYC).", "Together these used 14 vCPU-minutes."]}}